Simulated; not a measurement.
{"formula": "Rb2Sr2WO6", "space_group": "C2/m", "property": "band gap", "method": {"name": "HSE06, without phonons or spin–orbit coupling, but for the values that name the coupling", "program": "dft"}, "notes": ["The change that spin–orbit coupling makes to the gap is from HSE06 made self-consistent with it.", "Coordinates of k are in the reciprocal axes of the conventional cell."], "values": {"band_gap_eV": 4.67, "gap_type": "indirect", "valence_top_at": "zone-boundary point k = (0, 1, 0)", "conduction_bottom_at": "Γ", "least_direct_gap_eV": 4.73, "least_direct_gap_at": "Γ", "band_gap_with_spin_orbit_eV": 4.65, "least_direct_gap_with_spin_orbit_eV": 4.7}, "structure": {"cell": {"a": 6.132, "b": 10.284, "c": 6.764, "beta": 106.18}, "sites": [["Rb", "4g", 0, 0.1674, 0], ["Sr", "4h", 0, 0.3372, 0.5], ["W", "2c", 0, 0, 0.5], ["O", "4i", 0.2062, 0, 0.3274], ["O", "8j", 0.1846, 0.1362, 0.6658]], "relaxed_in": "r²SCAN", "starting_structure": "a calculated one from the Alexandria database"}, "ground_state": {"method": "r²SCAN", "program": "dft", "energy_above_hull_meV_per_atom": 63, "band_gap_eV": 3.66, "band_gap_with_spin_orbit_eV": 3.63, "magnetic_order": "none"}, "notes_on_the_results": {"on_the_method": {"known_error": "In our tests on 35 oxides of early transition metals to which it gave over 4 eV, HSE06's gap was always wider than the measured one, mostly an edge of absorption, by 1.0 eV on average."}}, "run_times": {"this_property": ["HSE06 single point with band energies, 2 runs (11 atoms): 5 s (3×3×3 k-mesh, bands at 1 k-point) and 10 s (24 k-points, bands at 2 k-points) on 16 vCPUs (Intel Xeon).", "HSE06+SOC single point with band energies (11 atoms, 3×3×3 k-mesh, bands at 1 k-point): 48 s on 16 vCPUs (Intel Xeon).", "Together these used 17 vCPU-minutes."]}}